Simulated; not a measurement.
{"formula": "K3DySi2O7", "space_group": "P6_3/mcm", "property": "electric field gradients and quadrupole couplings", "method": {"name": "r²SCAN", "program": "our DFT code", "known_error": "In our tests on 74 crystals, 83 quadrupole couplings of various elements lay typically 10% from the measured ones, and within 25% four times in five, though small ones can be far off."}, "notes": ["The gradients are for atoms at rest. Vzz is the tensor's principal value of largest size. A coupling is the size of eQVzz/h, for the isotope's tabulated quadrupole moment Q (Stone, IAEA, INDC(NDS)-0833, 2021). A site's number counts its element's sites in the structure's order.", "Any hyperfine field from the 4f moments of Dy is left out.", "The remaining notes are on the crystal's structure and ground state.", "Dy is calculated as trivalent, with its 4f electrons held in the core, so their moment and levels are left out. Its PAW file is pslibrary's, regenerated with an added f projector that was set by agreement with VASP.", "The gap in r²SCAN is usually too narrow, but the 4f levels that are left out, above all Pr's and Tb's, can really lie inside a wide gap, and make the real one narrower still."], "caution": "Some of these results are doubtful; see the notes after them.", "values": {"sites": {"K1": {"Vzz_1e21_V_per_m2": -5.14, "asymmetry": 0.0, "Vzz_axis": "along c", "isotope": "39K", "quadrupole_coupling_size_MHz": 7.49, "highest_NQR_line_MHz": 3.75}, "K2": {"Vzz_1e21_V_per_m2": -2.28, "asymmetry": 0.0, "Vzz_axis": "along c", "isotope": "39K", "quadrupole_coupling_size_MHz": 3.32, "highest_NQR_line_MHz": 1.66}, "K3": {"Vzz_1e21_V_per_m2": 3.97, "asymmetry": 0.7, "Vzz_axis": "at 89° to its shortest bond (to O)", "isotope": "39K", "quadrupole_coupling_size_MHz": 5.79, "highest_NQR_line_MHz": 3.13}, "Dy1": {"Vzz_1e21_V_per_m2": null}, "Dy2": {"Vzz_1e21_V_per_m2": null}, "Si": {"Vzz_1e21_V_per_m2": 2.65, "asymmetry": 0.17}, "O1": {"Vzz_1e21_V_per_m2": 6.94, "asymmetry": 0.49, "isotope": "17O", "quadrupole_coupling_size_MHz": 4.29, "highest_NQR_line_MHz": 1.24}, "O2": {"Vzz_1e21_V_per_m2": 3.94, "asymmetry": 0.05, "isotope": "17O", "quadrupole_coupling_size_MHz": 2.44, "highest_NQR_line_MHz": 0.731}, "O3": {"Vzz_1e21_V_per_m2": 4.03, "asymmetry": 0.1, "isotope": "17O", "quadrupole_coupling_size_MHz": 2.49, "highest_NQR_line_MHz": 0.746}}}, "structure": {"cell": {"a": 9.857, "c": 14.352}, "sites": [["K", "2b", 0, 0, 0], ["K", "4c", "1/3", "2/3", 0.25], ["K", "12k", 0.3319, 0, 0.0904], ["Dy", "2a", 0, 0, 0.25], ["Dy", "4d", "1/3", "2/3", 0], ["Si", "12k", 0.3416, 0, 0.6429], ["O", "6g", 0.5923, 0, 0.25], ["O", "12k", 0.1773, 0, 0.6476], ["O", "24l", 0.1554, 0.4773, 0.5918]], "relaxed_in": "r²SCAN", "starting_structure": "a measured one from the Crystallography Open Database"}, "ground_state": {"method": "r²SCAN", "program": "our DFT code", "energy_above_hull_meV_per_atom": 0, "magnetic_order_without_4f_moments": "none"}, "notes_on_the_results": {"notes": ["In 10²¹ V/m², Vzz comes out as −18.9 (asymmetry 0.00) at Dy1 and −1.75 (asymmetry 0.00) at Dy2. That isn't given as a value, since the 4f electrons are frozen as a round shell, which leaves out their own gradient.", "The remaining notes are on the crystal's structure and ground state.", "Learned potentials relaxed some other structures of this formula and put them higher, and DFT didn't calculate them, so one may still be lower."]}, "run_times": {"this_property": ["Our DFT code, r²SCAN single point with electric field gradients (78 atoms, 48 k-points): 24 s on 16 vCPUs (Intel Xeon)."]}}